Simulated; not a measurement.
{"title": "Ga(C₂H₅)₂* → GaC₂H₅* + H* + C₂H₄(g), at the two atoms of one dimer (Ge–Ga(C₂H₅)₂ and Ge–H) on Si(001)-2×1, with its top layer of Ge", "sort": "β-hydride elimination", "process": "epitaxy on Si from the vapour, or its doping, pretreatment or contamination", "equation": "Ga(C₂H₅)₂* → GaC₂H₅* + H* + C₂H₄(g)", "surface": "Si(001)-2×1, with its top layer of Ge: rows of dimers, eight to a cell. It is clean but for the reacting site. The site is the two atoms of one dimer (Ge and Ge), of which the first bears Ga(C₂H₅)₂ and the second H. In the equation, * marks a group on the surface.", "series": [{"series": "β-hydride elimination, as the reaction changes (crystal: Si; face: (001)-2×1; cover of the other sites: none; site: the two atoms of one dimer; other atom's group: H; top layers: with its top layer of Ge)", "what_changes": "the reaction", "here": "Ga(C₂H₅)₂* → GaC₂H₅* + H* + C₂H₄(g), at the two atoms of one dimer (Ge–Ga(C₂H₅)₂ and Ge–H)"}, {"series": "β-hydride elimination, as the top layers change (reaction: Ga(C₂H₅)₂* → GaC₂H₅* + H* + C₂H₄(g); crystal: Si; face: (001)-2×1; cover of the other sites: none; site: the two atoms of one dimer; other atom's group: H)", "what_changes": "the top layers", "here": "with its top layer of Ge, at the two atoms of one dimer (Ge–Ga(C₂H₅)₂ and Ge–H)"}], "method": {"slab": "The slab has 7 atomic layers, and was built at the bulk's r²SCAN+rVV10 lattice constants. Its lowest two layers are held, as is the underside's ending of H. The top's reconstruction and cover were chosen, and weren't tested against others. For this record DFT relaxed all but the 64 held atoms of the slab's 160 (GaGe₁₆Si₉₆C₄H₄₃), in a periodic cell of 15.37 by 15.37 Å at 90° (2.36 nm²) that is 27.5 Å high. Any DFT that went into making the slab beforehand, as for its lattice constants, was done in our DFT code, another plane-wave PAW code.", "dft": "Plane-wave PAW DFT in VASP 6.6.1, with a cutoff of 500 eV, the single k-point (0.25, 0.25), Gaussian smearing of 0.02 eV and a dipole correction. Each gas is one molecule in a box, at the same cutoff. The PAW datasets are VASP's C_GW_new, Ga_d, Ge_d, H_GW and Si, whose projectors are applied in real space on slabs. Structures were converged on r²SCAN+rVV10's own forces, to 0.03 eV/Å unless a doubt says otherwise, by our optimiser, in which a learned potential only chooses the next point. Each energy is then a single point from a fresh start, with its total moment held at a whole number. Where a closed shell on a slab had orbitals that polarise easily, or a narrow gap, a start with opposed moments was tried too, and a triplet if that won, if the gap was narrow or, in r²SCAN+rVV10, if one atom had filled and empty levels close together. A molecule with a small gap was tried at other total moments. Other methods began from r²SCAN+rVV10's moments, and on a slab kept an open shell's total. The lowest state is given, and that search can miss a lower one. The values in HSE06-D3(BJ), rev-vdW-DF2 and RPBE are such single points on r²SCAN+rVV10's structures, and not those methods' own minima or saddles. RPBE has no dispersion term, so can put a state that dispersion binds, as it does a large adsorbed molecule, far too high. Short launches in RPBE start each run, seed its spins, and print the charges of r²SCAN+rVV10's orbitals, which they then hold still. Their energies and forces, of which VASP can warn, aren't used.", "search": "Paths were searched with the potential PET-MAD (PET-MAD-S 1.6, learned from r²SCAN without spin), with D3(BJ) added. From 6 choices of reacting atoms it relaxed 112 poses with the bonds half made, tried to climb from 16 of them to saddles, and drove the bonds from 10 other starts, and found 10 paths, repeats included. The choices were of these sorts: the group's β H atom goes to a surface Ge atom that is two bonds from its site; the group's β H atom goes to a surface Ge atom that is three or more bonds from its site. 3 of the lowest paths were then tried in DFT. The record gives one that runs downhill from the gas if there is one, and otherwise the lowest, preferring those without side reactions. Each saddle has a negative curvature in DFT, and was followed down on both sides. A lower path, or another reaction altogether, may exist.", "zero_point_terms": "They are harmonic, from the vibrations of 16 atoms at and around the reacting bonds, with all the others held. Each is for r²SCAN+rVV10's own states, and needn't suit a method whose value is between others. DFT's are from central differences of 0.03 Å, which soften the turning of an X–H, so that a free H₂'s or HF's reads up to about 200i cm⁻¹. "}, "known_errors": ["Too few measurements were found to check this sort of step. Against 2 barriers to ethylene's leaving from ethyl groups on Si(001), with and without Ge, with zero-point terms added and the lowest of our mechanisms for each, r²SCAN+rVV10 was off by 0.06 eV on average (3% of their mean size), and too high in 1. On the same structures the error was 0.17 eV (9%) in HSE06-D3(BJ), 0.16 eV (8%) in rev-vdW-DF2, 0.59 eV (31%) in RPBE. Both references rest on desorption peaks with an assumed prefactor, and are uncertain by about 15%. These checks, and any counts of repeated searches, are from calculations in our DFT code, another code. On our DFT code's structures for 81 cases, VASP's barriers and energies differed from that code's by a mean 0.016 eV in r²SCAN+rVV10 (1.4% of their mean size), by 0.009 eV or less in HSE06-D3(BJ) and RPBE (under 1%), and by 0.031 eV in rev-vdW-DF2 (3%). In the 38 quickest of 64 cases that were repeated whole, r²SCAN+rVV10's values differed by a median 0.013 eV (1%). But three of those searches ended with another path or site, and had values up to fourfold, or 1.5 eV, apart.", "In 94 random steps of this kind, a second search with two to four times the tries found a path more than 0.1 eV lower, or one with no barrier, in 6, where barriers averaged 1.0 eV. Six slower ones hadn't ended, and neither search can find a mechanism that wasn't among its routes.", "In our DFT code, a finer k-mesh moved barriers and reaction energies by under 0.01 eV on average (under 1%), and by 0.17 eV at most.", "Energies are electronic ones, extrapolated to no smearing, with no zero-point, thermal or entropy terms and no spin–orbit coupling. They hold for this slab and coverage, and the slab's size wasn't varied for this case."], "doubts": ["Some of these results are doubtful; see the notes after them."], "reacting_bonds": {"site_and_mechanism": "the group's β H atom goes to a surface Ge atom that is three or more bonds from its site", "bonds_to_form": ["H157–Ge8"], "bonds_to_break": ["C155–H157"], "bonds_free_to_break_or_stay": ["Ga146–C155", "Ga146–C154"]}, "outcome": "One saddle was found on the path.", "values": [{"quantity": "barrier", "definition": "The energy of the saddle less that of the surface before the step. The path itself starts 0.07 eV above the latter, and no barrier between those two was calculated.", "eV": {"r²SCAN+rVV10": 0.75, "HSE06-D3(BJ)": 1.0, "rev-vdW-DF2": 0.84, "RPBE": 0.91}, "agreement": "The slab's 3 methods with dispersion span 0.25 eV, or 33% of r²SCAN+rVV10's value.", "zero_point_term_to_add_eV": {"r²SCAN+rVV10": -0.13}}, {"quantity": "reverse barrier", "definition": "The energy of the saddle less that of the path's end.", "eV": {"r²SCAN+rVV10": 0.64, "HSE06-D3(BJ)": 0.74, "rev-vdW-DF2": 0.6, "RPBE": 0.63}, "agreement": "The slab's 3 methods with dispersion span 0.14 eV, or 22% of r²SCAN+rVV10's value.", "zero_point_term_to_add_eV": {"r²SCAN+rVV10": -0.04}}, {"quantity": "reaction energy", "definition": "The energy of the products apart less that of the surface before the step. It's negative where the step releases energy. The surface after was relaxed from this path's end, and may not be in its lowest form.", "eV": {"r²SCAN+rVV10": 0.57, "HSE06-D3(BJ)": 0.73, "rev-vdW-DF2": 0.61, "RPBE": 0.27}, "agreement": "The slab's 3 methods with dispersion agree on the sign, and span 0.16 eV, or 28% of r²SCAN+rVV10's value. RPBE, without dispersion, has the same sign as r²SCAN+rVV10.", "zero_point_term_to_add_eV": {"r²SCAN+rVV10": -0.15}}, {"quantity": "reaction energy before anything leaves", "definition": "The energy of the path's end less that of the surface before the step.", "eV": {"r²SCAN+rVV10": 0.11, "HSE06-D3(BJ)": 0.26, "rev-vdW-DF2": 0.24, "RPBE": 0.28}, "agreement": "The slab's 3 methods with dispersion agree on the sign, and span 0.15 eV, or 136% of r²SCAN+rVV10's value. RPBE, without dispersion, has the same sign as r²SCAN+rVV10.", "zero_point_term_to_add_eV": {"r²SCAN+rVV10": -0.09}}, {"quantity": "desorption energy of what leaves", "definition": "The energy of the products apart less that of the path's end. It includes the surface's relaxation afterwards, and no barrier to it was searched for.", "eV": {"r²SCAN+rVV10": 0.47, "HSE06-D3(BJ)": 0.47, "rev-vdW-DF2": 0.37, "RPBE": -0.01}, "agreement": "The slab's 3 methods with dispersion agree on the sign, and span 0.10 eV, or 21% of r²SCAN+rVV10's value.", "zero_point_term_to_add_eV": {"r²SCAN+rVV10": -0.05}}], "rate_constants": {"about": "log₁₀ of rates in s⁻¹ over one saddle at one site, by harmonic transition-state theory. Each takes its method's energies, and r²SCAN+rVV10's quantum vibrations of the atoms that the zero-point terms cover, with those under 50 cm⁻¹ raised to that. The spread is that of the methods with dispersion. It isn't the whole error, since tunnelling, other paths, anharmonic motion and the other atoms' entropy are left out. None is given where a barrier is too low for the theory, or from a molecule that the method binds by under 3kT. They haven't been checked against measurements, and aren't rates of growth or etching.", "tables": [{"of": "From the surface before the step over the saddle.", "rates": [{"celsius": 400, "log10_per_second": {"r²SCAN+rVV10": 7.5, "HSE06-D3(BJ)": 5.6, "rev-vdW-DF2": 6.9, "RPBE": 6.3}, "spread_in_decades": 1.9}, {"celsius": 600, "log10_per_second": {"r²SCAN+rVV10": 8.6, "HSE06-D3(BJ)": 7.2, "rev-vdW-DF2": 8.1, "RPBE": 7.7}, "spread_in_decades": 1.4}, {"celsius": 800, "log10_per_second": {"r²SCAN+rVV10": 9.4, "HSE06-D3(BJ)": 8.2, "rev-vdW-DF2": 9.0, "RPBE": 8.6}, "spread_in_decades": 1.2}, {"celsius": 1000, "log10_per_second": {"r²SCAN+rVV10": 9.9, "HSE06-D3(BJ)": 8.9, "rev-vdW-DF2": 9.5, "RPBE": 9.2}, "spread_in_decades": 1.0}]}, {"of": "Backwards from the path's end over the saddle. The molecule can desorb instead, so this doesn't rank gases by how readily they react.", "rates": [{"celsius": 400, "log10_per_second": {"r²SCAN+rVV10": 7.2, "HSE06-D3(BJ)": 6.4, "rev-vdW-DF2": 7.5, "RPBE": null}, "spread_in_decades": 1.1}, {"celsius": 600, "log10_per_second": {"r²SCAN+rVV10": 8.2, "HSE06-D3(BJ)": 7.6, "rev-vdW-DF2": 8.4, "RPBE": null}, "spread_in_decades": 0.8}, {"celsius": 800, "log10_per_second": {"r²SCAN+rVV10": 8.8, "HSE06-D3(BJ)": 8.4, "rev-vdW-DF2": 9.0, "RPBE": null}, "spread_in_decades": 0.6}, {"celsius": 1000, "log10_per_second": {"r²SCAN+rVV10": 9.3, "HSE06-D3(BJ)": 8.9, "rev-vdW-DF2": null, "RPBE": null}}]}]}, "notes": ["HSE06-D3(BJ)'s exact exchange is on VASP's coarser grid (PRECFOCK = Fast). "], "states": {"about": "All of these are r²SCAN+rVV10's, unless a key names another method. An atom's number is its place in the cell, and a bonded neighbour is any atom within about 1.3 times the sum of the covalent radii, which at a saddle can be a mere contact. Energies count from the surface before the step, with any arriving gas far away. An imaginary wavenumber is from DFT's curvature along a direction that the optimiser's model gave, so its size is roughly a lower limit. Stiff vibrations are the harmonic ones above 1300 cm⁻¹, of the atoms around the reacting bonds alone. A slab's gap and edges are those of the whole thin slab at its k-points, surface states and underside included, so they aren't the material's own. Those points omit Γ, so they can overstate even the slab's gap, and serve only to compare states. Where a molecule has no bound empty level, its LUMO is a state of its box. The dipole is the whole cell's, and is positive where its positive end is on top. Bader's charges are left out where their basins were doubtful, and on a slab with covalent bonds between like atoms, where their signs can mislead. Hirshfeld's are on another scale, and are usually several times smaller. ", "in_order": [{"state": "the surface before the step", "is": "a minimum", "energy_eV": 0.0, "lengths_Å": {"H157–Ge8": 7.81, "C155–H157": 1.1, "Ga146–C155": 3.02, "Ga146–C154": 1.98}, "bonded_neighbours_Å": {"Ge8": "Si20 2.45, Si24 2.45, Ge7 2.50", "Ga146": "C154 1.98, C147 1.98, Ge11 2.45", "C154": "H159 1.10, H160 1.10, C155 1.52, Ga146 1.98", "C155": "H156 1.10, H158 1.10, H157 1.10, C154 1.52", "H157": "C155 1.10"}, "hirshfeld_charges_e": {"Ge8": -0.07, "Ga146": 0.37, "C154": -0.17, "C155": -0.12, "H157": 0.03}, "gap_eV": {"r²SCAN+rVV10": 0.88, "HSE06-D3(BJ)": 1.27}, "band_edges_from_the_vacuum_eV": {"r²SCAN+rVV10": {"highest_filled": -5.07, "lowest_empty": -4.19}, "HSE06-D3(BJ)": {"highest_filled": -5.23, "lowest_empty": -3.96}}, "dipole_e_Å": 0.29}, {"state": "the path's start", "is": "a minimum", "energy_eV": 0.07, "lengths_Å": {"H157–Ge8": 3.21, "C155–H157": 1.1, "Ga146–C155": 3.02, "Ga146–C154": 1.99}, "other_bonds_since_the_reactants": "Ge7–Ga146 formed"}, {"state": "the saddle", "is": "a saddle", "energy_eV": 0.75, "lengths_Å": {"H157–Ge8": 1.64, "C155–H157": 1.59, "Ga146–C155": 3.32, "Ga146–C154": 2.31}, "angles_deg": {"C155–H157–Ge8": 158}, "imaginary_wavenumber_per_cm": 554, "bonded_neighbours_Å": {"Ge8": "H157 1.64, Si24 2.38, Si20 2.39, Ge7 2.47", "Ga146": "C147 1.98, C154 2.31, Ge7 2.51, Ge11 2.58", "C154": "H160 1.09, H159 1.09, C155 1.39, Ga146 2.31", "C155": "H158 1.09, H156 1.09, C154 1.39", "H157": "Ge8 1.64"}, "hirshfeld_charges_e": {"Ge8": 0.06, "Ga146": 0.27, "C154": -0.12, "C155": -0.02, "H157": -0.04}, "gap_eV": {"r²SCAN+rVV10": 0.88, "HSE06-D3(BJ)": 1.27}, "dipole_e_Å": 0.5, "other_bonds_since_the_reactants": "Ge7–Ga146 formed"}, {"state": "the path's end", "is": "a minimum", "energy_eV": 0.11, "lengths_Å": {"H157–Ge8": 1.54, "C155–H157": 3.24, "Ga146–C155": 2.58, "Ga146–C154": 2.67}, "bonded_neighbours_Å": {"Ge8": "H157 1.54, Si24 2.38, Si20 2.39, Ge7 2.51", "Ga146": "C147 1.98, Ge11 2.51, Ge7 2.54", "C154": "H160 1.08, H159 1.09, C155 1.34", "C155": "H158 1.09, H156 1.09, C154 1.34", "H157": "Ge8 1.54"}, "hirshfeld_charges_e": {"Ge8": 0.05, "Ga146": 0.26, "C154": -0.05, "C155": -0.06, "H157": -0.07}, "gap_eV": {"r²SCAN+rVV10": 0.89, "HSE06-D3(BJ)": 1.28}, "dipole_e_Å": 0.62, "other_bonds_since_the_reactants": "Ge7–Ga146 formed"}, {"state": "the surface after the step", "is": "a minimum", "lengths_Å": {"H157–Ge8": 1.54}, "stiff_vibrations_per_cm": [1421, 2060, 3003, 3054], "bonded_neighbours_Å": {"Ge8": "H157 1.54, Si24 2.38, Si20 2.39, Ge7 2.50", "Ga146": "C147 1.98, Ge7 2.49, Ge11 2.49, Si23 2.96", "H157": "Ge8 1.54"}, "hirshfeld_charges_e": {"Ge8": 0.06, "Ga146": 0.27, "H157": -0.06}, "gap_eV": {"r²SCAN+rVV10": 0.91, "HSE06-D3(BJ)": 1.29}, "band_edges_from_the_vacuum_eV": {"r²SCAN+rVV10": {"highest_filled": -5.11, "lowest_empty": -4.21}, "HSE06-D3(BJ)": {"highest_filled": -5.25, "lowest_empty": -3.97}}, "dipole_e_Å": 0.23, "other_bonds_since_the_reactants": "Ge7–Ga146 and Si23–Ga146 formed"}, {"state": "the leaving gas", "is": "a molecule of C₂H₄", "stiff_vibrations_per_cm": [1375, 1463, 1677, 3116, 3131, 3192, 3222], "bonded_neighbours_Å": {"C154": "H160 1.09, H159 1.09, C155 1.33", "C155": "H156 1.08, H158 1.08, C154 1.33"}, "hirshfeld_charges_e": {"C154": -0.09, "C155": -0.09}, "homo_lumo_gap_eV": {"r²SCAN+rVV10": 6.23, "HSE06-D3(BJ)": 7.09}}]}, "structures": {"about": "Positions in Å of the reacting groups and the atoms that hold them, with the vacuum along +z. The slab is periodic in its plane, so two bonded atoms may be printed a cell apart. The minima and saddles are r²SCAN+rVV10's.", "the path's start": "Ge7 8.10 3.94 15.21; Ge8 10.50 3.89 14.63; Ge11 8.34 7.56 15.18; Si20 11.46 1.91 13.75; Si24 11.47 5.83 13.70; Ga146 7.68 5.92 17.04; C147 5.72 6.07 17.33; C154 9.09 5.71 18.43; C155 10.33 4.92 18.07; H156 11.05 4.88 18.90; H157 10.09 3.88 17.81; H158 10.87 5.36 17.22; H159 9.35 6.74 18.72; H160 8.58 5.26 19.29", "the saddle": "Ge7 8.20 3.95 15.01; Ge8 10.66 3.90 14.90; Ge11 8.36 7.52 15.16; Si20 11.44 1.94 13.78; Si24 11.44 5.80 13.69; Ga146 7.82 5.63 16.83; C147 6.31 5.95 18.08; C154 9.65 5.45 18.22; C155 10.86 4.85 17.92; H156 11.09 3.87 18.33; H157 10.96 4.15 16.49; H158 11.71 5.46 17.65; H159 9.63 6.54 18.25; H160 8.99 4.93 18.91", "the path's end": "Ge7 8.29 3.97 15.08; Ge8 10.79 3.89 15.00; Ge11 8.36 7.55 15.09; Si20 11.43 1.96 13.74; Si24 11.45 5.77 13.70; Ga146 7.48 5.79 16.65; C147 5.71 5.98 17.53; C154 8.71 6.47 18.91; C155 9.39 5.46 18.35; H156 9.21 4.42 18.63; H157 11.44 3.87 16.40; H158 10.19 5.64 17.64; H159 8.92 7.50 18.64; H160 7.95 6.30 19.66"}, "notes_on_the_results": {"doubts": ["As relaxed, the path's start differs from the surface as it was built and described: it has gained 1 Ge–Ga bond."]}, "run_times": ["relaxations with the learned potential PET-MAD and D3(BJ) (160 atoms): 224 s on 8 vCPUs (AMD EPYC).", "r²SCAN+rVV10 relaxation in VASP, with the learned potential PET-MAD choosing the steps, 4 runs (154 to 160 atoms): 2,188 to 8,695 s each on 32 vCPUs (AMD EPYC).", "r²SCAN+rVV10 single point in VASP, after a rough start in RPBE, 7 runs (154 to 160 atoms): 2,056 to 3,456 s each on 32 vCPUs (AMD EPYC, Intel Xeon).", "search for the step's paths with the learned potential PET-MAD and D3(BJ) (160 atoms): 1,943 s on 16 vCPUs (AMD EPYC).", "r²SCAN+rVV10 search for saddles and their ends in VASP, with the learned potential PET-MAD choosing the steps (160 atoms): 16,642 s on 32 vCPUs (AMD EPYC).", "r²SCAN+rVV10 relaxation of a molecule in VASP, with the learned potential PET-MAD choosing the steps (6 atoms): 242 s on 8 vCPUs (AMD EPYC).", "r²SCAN+rVV10 single point of a molecule in VASP, after a rough start in RPBE (6 atoms): 254 s on 8 vCPUs (AMD EPYC).", "rev-vdW-DF2 single point of a molecule in VASP, after a rough start in RPBE (6 atoms): 45 s on 8 vCPUs (AMD EPYC).", "RPBE single point of a molecule in VASP, after a rough start in RPBE (6 atoms): 22 s on 8 vCPUs (AMD EPYC).", "HSE06-D3(BJ) single point of a molecule in VASP, after a rough start in RPBE (6 atoms): 35 s on 8 vCPUs (AMD EPYC).", "rev-vdW-DF2 single point in VASP, after a rough start in RPBE, 4 runs (154 to 160 atoms): 1,242 to 2,370 s each on 16 vCPUs (AMD EPYC, Intel Xeon).", "RPBE single point in VASP, after a rough start in RPBE, 4 runs (154 to 160 atoms): 406 to 838 s each on 16 vCPUs (AMD EPYC).", "HSE06-D3(BJ) single point in VASP, after a rough start in RPBE, 4 runs (154 to 160 atoms): 2,055 to 2,660 s each on 32 vCPUs (AMD EPYC, Intel Xeon).", "r²SCAN+rVV10 force constants by finite differences in VASP, 4 runs (154 to 160 atoms): 15,738 to 33,541 s each on 32 vCPUs (AMD EPYC).", "r²SCAN+rVV10 force constants by finite differences in VASP (6 atoms): 1,350 s on 8 vCPUs (AMD EPYC)."]}